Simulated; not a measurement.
{"formula": "Sc2ZrRh3", "space_group": "P4/mmm", "property": "plasma frequency and Fermi velocity", "method": {"name": "r²SCAN", "program": "The DFT code and BoltzTraP2 26.3.1", "known_error": "In our tests on 28 metals, its plasma frequencies missed the measured ones by 13% in the median and were mostly too high, most of all in the magnets Fe and FeSn, at 1.7 and 2.6 times the measured."}, "notes": ["BoltzTraP2 interpolated the bands from 480 irreducible k-points. The sums over the Fermi surface are at 300 K, without spin–orbit coupling. The plasma frequency is Drude's, unscreened. All electrons are taken to have one mean free path λ, which isn't calculated. Correlations that make electrons heavier are left out."], "values": {"plasma_frequency_eV": 4.86, "rms_fermi_velocity_1e5_m_per_s": 4.96, "resistivity_times_mean_free_path_1e-16_ohm_m2": 11.2, "lowest_plasma_frequency_eV": 4.63, "highest_plasma_frequency_eV": 5.28, "resistivity_times_mean_free_path_along_best_axis_1e-16_ohm_m2": 10.2, "resistivity_times_mean_free_path_along_worst_axis_1e-16_ohm_m2": 11.8}, "structure": {"cell": {"a": 3.235, "c": 9.748}, "sites": [["Sc", "2g", 0, 0, 0.3369], ["Zr", "1a", 0, 0, 0], ["Rh", "1d", 0.5, 0.5, 0.5], ["Rh", "2h", 0.5, 0.5, 0.1659]], "relaxed_in": "r²SCAN", "starting_structure": "a calculated one from the Alexandria database"}, "ground_state": {"method": "r²SCAN", "program": "dft", "energy_above_hull_meV_per_atom": 25, "magnetic_order": "none"}, "notes_on_the_results": {"notes": ["The plasma frequency is 4.63 eV in the ab plane and 5.28 along c, with a root mean square of 4.86. On their own k-mesh, these sums have 0.62 states per eV and atom at the Fermi level.", "The resistivity times λ is 11.8 × 10⁻¹⁶ Ω m² in the ab plane and 10.2 along c, with a harmonic mean of 11.2."]}, "run_times": {"this_property": ["r²SCAN single point with band energies, 4 runs (6 atoms, 432 k-points): from 10 s (bands at 84 k-points) to 31 s (bands at 320 k-points) on 4 vCPUs, summing to 83 s.", "r²SCAN single point with band energies (6 atoms, 432 k-points, bands at 480 k-points): 8 s on 16 vCPUs (AMD EPYC).", "BoltzTraP2, band interpolation and Boltzmann transport, 3 runs (6 atoms): from 7 s (7 bands, 84 irreducible k-points) to 10 s (8 bands, 480 irreducible k-points) on 4 vCPUs (AMD EPYC), summing to 24 s.", "Together these used 9.3 vCPU-minutes."]}}